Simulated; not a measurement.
{"formula": "Rb6Pd2O5", "space_group": "Cm", "property": "spin–orbit splittings at the band edges", "method": {"name": "r²SCAN with spin–orbit coupling", "program": "dft", "known_error": "In our tests on 11 semiconductors with no atom heavier than tellurium, r²SCAN's split-off energies were typically 5% under the measured ones (in Carrier and Wei, arXiv:cond-mat/0403409), while its gaps are usually too narrow, and its spin splittings have had only one test against measurement (Sakano et al., arXiv:1205.3005)."}, "notes": ["The bands, and so the gap, were made self-consistent with spin–orbit coupling, with no atom moved.", "Coordinates of k are in the reciprocal axes of the conventional cell."], "caution": "Some of these results are doubtful; see the notes after them.", "values": {"r²SCAN_gap_without_the_coupling_eV": 0.75, "r²SCAN_gap_with_the_coupling_eV": 0.68, "valence_top_at": "near k = (0.11, 0, −0.12)", "conduction_bottom_at": "near k = (0.01, 0.44, 0)", "valence_spin_splitting_meV": 13, "valence_spin_splitting_coefficient_α_eV_Å": 0.07, "conduction_spin_splitting_meV": 79}, "structure": {"cell": {"a": 7.13, "b": 11.944, "c": 6.957, "beta": 90.43}, "sites": [["Rb", "2a", 0, 0, 0], ["Rb", "2a", 0.3241, 0, 0.6001], ["Rb", "4b", 0.1437, 0.2612, 0.3304], ["Rb", "4b", 0.1778, 0.2882, 0.8337], ["Pd", "2a", 0.4555, 0, 0.123], ["Pd", "2a", 0.8639, 0, 0.5032], ["O", "2a", 0.681, 0, 0.2916], ["O", "4b", 0.3815, 0.1586, 0.0759], ["O", "4b", 0.4951, 0.3748, 0.633]], "relaxed_in": "r²SCAN", "starting_structure": "a calculated one from the Open Quantum Materials Database"}, "ground_state": {"method": "r²SCAN", "program": "dft", "energy_above_hull_meV_per_atom": 123, "magnetic_order": "none"}, "notes_on_the_results": {"notes": ["r²SCAN's gap with the coupling, 0.68 eV, is well under HSE06's with spin–orbit coupling, 1.58, which can make the spin splittings many times too large.", "Without the coupling, neither edge is a threefold level that lies clear of the other bands, so no split-off energy is given.", "Spins at the valence edge: the band's two branches lie 13 meV apart. The edge lies 0.149 Å⁻¹ from Γ, where time reversal makes them meet, and 3.4 meV higher than the band there. Near Γ they part by 2αk, with a linear coefficient α of 0.07 eV Å along [0 1 0], under 0.05 along [2 0 −1], and next to nothing at right angles to both. The spins turn the opposite way to k as k goes round the point, in Dresselhaus's pattern. Their component along any one axis makes up at most 65% of their squared length, with each direction of k weighted by its splitting squared. Rashba's pattern makes up 11% of the spins' squared length, with the same weights.", "Spins at the conduction edge: the band's two branches lie 79 meV apart, with their spins along [1 0 −1]. The edge is a valley away from the k-points at which time reversal makes them meet, so it has no linear coefficient. Of such points the band comes nearest to the edge at Γ, 35 meV higher, near which its branches part by 2αk, with α of 0.23 eV Å along [0 1 0] and next to nothing across it.", "The remaining notes are on the crystal's structure and ground state.", "In our tests on compounds of Rh, Ir, Pd, Pt or Au with oxygen or a halogen, so narrow a gap in r²SCAN was typically 45 to 65% narrower than HSE06's, which may itself be too wide."]}, "run_times": {"this_property": ["r²SCAN+SOC single point with band energies (13 atoms, 60 k-points, with a search for the band edges over many further k-points): 51 s on 16 vCPUs (Intel Xeon)."]}}